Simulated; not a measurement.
{"formula": "Cu2HgSiSe2S2", "space_group": "Fmm2", "property": "point defect", "of": {"defect": "S vacancy"}, "method": {"name": "DD-RSH-CAM supercell at one k-point, with the atoms held where r²SCAN left them after a search in PBEsol, and corrected for its size", "program": "VASP 6.6.1, with our DFT code for the band gap and the permittivities, and pydefect 0.10.1 for the correction", "known_error": "Seven anion vacancies' levels were 0.2 eV from measured ones on average."}, "notes": ["Those differ slightly, which adds to the error of any difference between the runs, and can by itself fail a check.", "Charges from +2 to −2 were calculated, in a supercell of 48 atoms whose images lie 10.3 Å apart. There, at one mean-value k-point, away from Γ, VASP relaxed 14 defect structures with PBEsol, and then, with r²SCAN, the best at each charge that the defect held. A relaxation stops, often at its first step in the second functional, once it is predicted to gain under 4 meV more in the first or 8 meV in the second, and that gain is counted. One that runs out of steps may have up to 50 meV left. The size correction (after Kumagai and Oba) uses a static permittivity of 10.9 to 17.2 by axis, from our DFT code's perturbation theory with r²SCAN. That functional gives this crystal a direct gap of only 0.53 eV, so the permittivity is a rough one, from a coarse k-mesh that avoids the points of high symmetry.", "The remaining notes are on the crystal's structure and ground state.", "r²SCAN puts Cu's and Ag's filled d levels too high, so such a compound's gap is typically 0.6 to 1.1 eV too narrow, and can close."], "caution": "Some of these results are doubtful; see the notes after them.", "structure": {"cell": {"a": 7.92, "b": 7.962, "c": 10.574}, "sites": [["Cu", "8b", 0.25, 0.25, 0], ["Hg", "4a", 0, 0, 0.2376], ["Si", "4a", 0, 0, 0.7272], ["Se", "8c", 0, 0.2195, 0.8681], ["S", "8d", 0.2167, 0, 0.6043]], "relaxed_in": "r²SCAN", "starting_structure": "a calculated one from the Open Quantum Materials Database"}, "values": {"host_band_gap_eV": 1.71, "stable_charges": [2, 0, -1], "transition_levels": [{"charges": "+2/0", "above_valence_band_eV": 0.59, "below_conduction_band_eV": 1.12}, {"charges": "0/-1", "above_valence_band_eV": 1.51, "below_conduction_band_eV": 0.2}]}, "ground_state": {"method": "r²SCAN", "program": "our DFT code", "energy_above_hull_meV_per_atom": 23, "magnetic_order": "none"}, "notes_on_the_results": {"notes": ["VASP then ran DD-RSH-CAM on five of the defect's structures and on the perfect cell, with the atoms held. Those are the states that were stable in r²SCAN or might become so, and the hybrid hasn't tested any other charge. The valence-band top is the perfect cell's highest level, moved by r²SCAN's step from its k-point to the true top, and the gap of 1.7 eV is DD-RSH-CAM's by our DFT code. These values leave out spin–orbit coupling, which hardly changes the ground state's gap. DD-RSH-CAM's share of exact exchange falls from 100% at short range to 10% at long range, which is the inverse of the crystal's electronic permittivity, and is half way between at 0.4 Å. In our tests DD-RSH-CAM gives Cu₂O its measured gap, but makes those of CuCl, CuBr and CuI 0.5 to 0.8 eV too wide.", "As the Fermi level rises through the gap, the defect's charge goes from +2 to 0, then −1. (+2/0) lies 0.59 eV above the valence-band top and 1.12 eV below the conduction-band bottom. It takes more than one electron at once (negative U), and there the charge +1 lies 0.79 eV higher. (0/−1) lies 1.51 eV above the valence-band top and 0.20 eV below the conduction-band bottom.", "Counting from the valence-band top, the study from r²SCAN's energies, in HSE06's gap of 1.3 eV, has (+2/0) at 0.17 eV. That puts (+2/0) 1.15 eV below HSE06's conduction-band bottom.", "At a charge of +2, its nearest Si (at first 2.15 Å away) moves about 0.65 Å outwards, and its 2 nearest Cu (at first 2.29 Å away) move about 0.75 Å outwards. At a charge of 0, one Hg atom nearby moves 2.2 Å, into the empty site, and then has 1 Si at 2.62 Å and 2 Cu at 2.82 to 2.89 Å. At a charge of −1, with one unpaired electron and 51% of the atoms' spin on one Hg and one Si, one Hg atom nearby moves 2.1 Å, into the empty site, and then has 1 Si at 2.69 Å and 2 Cu at 2.77 to 2.81 Å.", "Not every starting structure settled in the search for a distortion that traps an electron at a charge of +2, so a lower state at a charge of +1 may have been missed.", "At a charge of 0 and −1 it has in effect become Hg on S's site beside a vacancy of Hg. No barrier to that change was calculated, so a plain vacancy may persist, with other levels. Only the nearest neighbours are listed, so longer bonds may be left out."]}, "run_times": {"this_property": ["Our DFT code, r²SCAN DFPT permittivity and Born charges with their ground state (8 atoms, 245 k-points, further k-points of its own for the field's response): 72 s on 16 vCPUs (AMD EPYC).", "Our DFT code, RPA@r²SCAN dielectric matrix at one q-point with its ground state (8 atoms, 4 k-points, 695 empty bands, 150 eV screening cutoff): 20 s on 16 vCPUs (AMD EPYC).", "Our DFT code, DD-RSH-CAM single point (8 atoms, 5×5×5 k-mesh): 85 s on 16 vCPUs (AMD EPYC).", "Our DFT code, DD-RSH-CAM's screened stand-in single point with band energies (8 atoms, 5×5×5 k-mesh, bands at 2 k-points): 1.8 min on 16 vCPUs (AMD EPYC).", "Our DFT code, r²SCAN single point (8 atoms, 4×4×4 k-mesh): 5 s on 4 vCPUs (AMD EPYC).", "Our DFT code, HSE06 single point with band energies (8 atoms, 5×5×5 k-mesh, bands at 2 k-points): 83 s on 16 vCPUs (AMD EPYC).", "Our DFT code, r²SCAN single point with band energies (8 atoms, 5×5×5 k-mesh, bands at 4 k-points): 11 s on 4 vCPUs (AMD EPYC).", "Our DFT code, r²SCAN DFPT permittivity and Born charges with their ground state (8 atoms, 4×4×4 k-mesh): 7.1 min on 4 vCPUs (AMD EPYC).", "Our DFT code, r²SCAN DFPT Γ-point phonons with their ground state (8 atoms, 4×4×4 k-mesh): 27 s on 16 vCPUs (AMD EPYC).", "pydefect, finite-size charge corrections, 19 runs: 2 to 3 s each on 4 vCPUs (AMD EPYC), summing to 48 s.", "Its runs, timed or not, include those on the perfect crystal, and the semilocal search for the defect's structures."]}}